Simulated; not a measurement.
{"formula": "TlAgI2", "space_group": "I4/mcm", "property": "Bader charges", "method": {"name": "r²SCAN+rVV10, with Bader's analysis of the density", "program": "our DFT code", "known_error": "In our tests on over 100 crystals, our DFT code's and VASP's mean charges of an element differed by 0.01 e in the median, and by about 0.3 e at most, in perchlorates, where our DFT code's match a calculation with all the electrons."}, "notes": ["A Bader charge is not an oxidation state: in a salt it's usually smaller, and in an alloy it also counts how the atoms share the space.", "Our own script averages the atoms' charges, and gives any maximum of the density on a bond between two like atoms of a non-metal or metalloid to those atoms.", "The values leave out spin–orbit coupling.", "The remaining notes are on the crystal's structure and ground state.", "r²SCAN+rVV10 puts Cu's and Ag's filled d levels too high, so such a compound's gap is typically 1 to 2 eV too narrow, and can close.", "With spin–orbit coupling a gap in r²SCAN+rVV10 is usually too narrow, so it needn't be nearer the real one than the gap without."], "caution": "The crystal's structure or ground state is in some doubt; see the notes after the results.", "structure": {"cell": {"a": 8.285, "c": 7.673}, "sites": [["Tl", "4a", 0, 0, 0.25], ["Ag", "4b", 0, 0.5, 0.25], ["I", "8h", 0.1821, 0.6821, 0]], "relaxed_in": "r²SCAN+rVV10", "starting_structure": "a measured one from the Crystallography Open Database"}, "values": {"mean_charges_e": {"Tl": 0.61, "Ag": 0.34, "I": -0.47}, "mean_basin_volumes_Å3": {"Tl": 29.8, "Ag": 22.8, "I": 39.6}}, "ground_state": {"method": "r²SCAN+rVV10", "program": "our DFT code", "energy_above_hull_meV_per_atom": 0, "magnetic_order": "none"}, "notes_on_the_results": {"notes": ["The remaining notes are on the crystal's structure and ground state.", "Learned potentials relaxed some other structures of this formula and put them higher, and DFT didn't calculate them, so one may still be lower."]}, "run_times": {"this_property": ["Our DFT code, r²SCAN+rVV10 single point with Bader charges (8 atoms, 192 k-points): 28 s on 4 vCPUs (AMD EPYC)."]}}